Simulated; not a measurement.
{"formula": "Sr2Ni3ZnAs4", "space_group": "P-4m2", "property": "electric field gradients and quadrupole couplings", "method": {"name": "r²SCAN", "program": "our DFT code", "known_error": "In our tests on 74 crystals, 83 quadrupole couplings of various elements lay typically 10% from the measured ones, and within 25% four times in five, though small ones can be far off."}, "notes": ["The gradients are for atoms at rest. Vzz is the tensor's principal value of largest size. A coupling is the size of eQVzz/h, for the isotope's tabulated quadrupole moment Q (Stone, IAEA, INDC(NDS)-0833, 2021). A site's number counts its element's sites in the structure's order."], "caution": "Some of these results are doubtful; see the notes after them.", "values": {"sites": {"Sr": {"Vzz_1e21_V_per_m2": -1.41, "asymmetry": 0.95, "isotope": "87Sr", "quadrupole_coupling_size_MHz": 10.4, "highest_NQR_line_MHz": 1.6}, "Ni1": {"Vzz_1e21_V_per_m2": 1.14, "asymmetry": 0.0, "isotope": "61Ni", "quadrupole_coupling_size_MHz": 4.47, "highest_NQR_line_MHz": 2.24}, "Ni2": {"Vzz_1e21_V_per_m2": -2.09, "asymmetry": 0.26, "isotope": "61Ni", "quadrupole_coupling_size_MHz": 8.18, "highest_NQR_line_MHz": 4.14}, "Zn": {"Vzz_1e21_V_per_m2": -0.07, "asymmetry": 0.0, "isotope": "67Zn", "quadrupole_coupling_size_MHz": 0.193, "highest_NQR_line_MHz": 0.058}, "As1": {"Vzz_1e21_V_per_m2": -14.0, "asymmetry": 0.0, "Vzz_axis": "along c", "isotope": "75As", "quadrupole_coupling_size_MHz": 106, "highest_NQR_line_MHz": 52.8}, "As2": {"Vzz_1e21_V_per_m2": -14.7, "asymmetry": 0.0, "Vzz_axis": "along c", "isotope": "75As", "quadrupole_coupling_size_MHz": 111, "highest_NQR_line_MHz": 55.4}, "As3": {"Vzz_1e21_V_per_m2": -3.1, "asymmetry": 0.94, "Vzz_axis": "at right angles to c", "isotope": "75As", "quadrupole_coupling_size_MHz": 23.3, "highest_NQR_line_MHz": 13.3}}}, "structure": {"cell": {"a": 4.246, "c": 9.9}, "sites": [["Sr", "2g", 0, 0.5, 0.2573], ["Ni", "1a", 0, 0, 0], ["Ni", "2g", 0, 0.5, 0.6126], ["Zn", "1b", 0.5, 0.5, 0], ["As", "1c", 0.5, 0.5, 0.5], ["As", "1d", 0, 0, 0.5], ["As", "2g", 0, 0.5, 0.8592]], "relaxed_in": "r²SCAN", "starting_structure": "a calculated one from the Alexandria database"}, "ground_state": {"method": "r²SCAN", "program": "our DFT code", "energy_above_hull_meV_per_atom": 49, "magnetic_order": "none"}, "notes_on_the_results": {"notes": ["By Löwdin's projections, As1's p orbital along the axis of Vzz holds 1.36 electrons, and the two across it 1.14 each on average; As2's p orbital along the axis of Vzz holds 1.36 electrons, and the two across it 1.13 each on average; As3's p orbital along the axis of Vzz holds 1.37 electrons, and the two across it 1.37 each on average. These counts move charge from anions to cations, so they compare only between sites with like neighbours, and to about 0.03 electron. In our tests such counts followed large changes of a gradient, but not always those of about 10%.", "The gradient at Ni1 and Ni2 is less sure than the known error says. In our repeats of gradients over 0.3 × 10²¹ V/m² that passed our other checks, our DFT code's and VASP's sizes differed by over a quarter at 17 of 48 sites of Ni and 12 of 44 of Ir, against 4% of all others.", "At Sr, Ni1, Ni2 and Zn, a coarser mesh of k-points may change the gradient by up to a quarter, or by 0.04 × 10²¹ V/m² where it is small.", "Where the asymmetry is near 1, Vzz's sign and axis say little."]}, "run_times": {"this_property": ["Our DFT code, r²SCAN single point with electric field gradients (10 atoms, 2,250 k-points): 40 s on 16 vCPUs (AMD EPYC).", "Our DFT code, r²SCAN single point with electric field gradients (10 atoms, 1,024 k-points): 55 s on 4 vCPUs (AMD EPYC).", "Our DFT code, r²SCAN single point (10 atoms, 486 k-points): 53 s on 4 vCPUs (AMD EPYC).", "Together these used 18 vCPU-minutes."]}}